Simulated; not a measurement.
{"formula": "KCu2AsS3", "space_group": "P-1", "property": "refractive index and optical absorption", "method": {"name": "r²SCAN by independent particles, moved to HSE06's gap, without excitons, local fields, phonons or spin–orbit coupling", "program": "dft", "known_error": "In our tests on 54 crystals with direct gaps over 1.2 eV, it missed the refractive index measured below the gap by 3% on average, while Abbe numbers were about a quarter too high, and absorption near the edge was often only half the measured."}, "notes": ["Local fields, which are strong in a molecule or a molecular ion, would lower the index most along its bonds, and can halve the birefringence.", "The onsets share the error of HSE06's gap. In our tests on 80 compounds of Cu or Ag, HSE06 missed the measured gap by 0.35 eV on average, and was usually too narrow.", "The remaining notes are on the crystal's structure and ground state.", "r²SCAN puts Cu's and Ag's filled d levels too high, so such a compound's gap is typically 0.6 to 1.1 eV too narrow, and can close."], "structure": {"cell": {"a": 6.296, "b": 8.884, "c": 10.322, "alpha": 90.68, "beta": 91.28, "gamma": 90.52}, "sites": [["K", "2i", 0.2059, 0.4331, 0.127], ["K", "2i", 0.2897, 0.5638, 0.6297], ["Cu", "2i", -0.0027, 0.0951, 0.3329], ["Cu", "2i", 0.0709, 0.8473, 0.0436], ["Cu", "2i", 0.4359, 0.1393, 0.5382], ["Cu", "2i", 0.4834, 0.2449, 0.8542], ["As", "2i", 0.0322, 0.8173, 0.348], ["As", "2i", 0.4851, 0.9502, 0.8549], ["S", "2i", 0.1338, 0.3017, 0.8264], ["S", "2i", 0.1359, 0.2703, 0.4738], ["S", "2i", 0.1526, 0.0826, 0.1382], ["S", "2i", 0.3519, 0.7293, 0.9458], ["S", "2i", 0.3534, 0.6978, 0.3355], ["S", "2i", 0.3648, 0.9144, 0.646]], "relaxed_in": "r²SCAN", "starting_structure": "a calculated one from the Materials Project"}, "values": {"refractive_index_at_long_wavelengths": 2.67, "electronic_permittivity": 7.15, "refractive_index_at_589_nm": 3.06, "refractive_index_at_589_nm_by_polarisation": {"nearly perpendicular to the ac plane": 2.72, "at 33° from c": 3.19, "at 34° from a": 3.26}, "birefringence_at_long_wavelengths": 0.322, "birefringence_at_589_nm": 0.539, "abbe_number": null, "onset_of_direct_absorption_at_1_per_μm_eV": 2.24, "onset_above_band_gap_eV": 0.07, "onset_of_direct_absorption_at_10_per_μm_eV": 2.62, "direct_absorption_at_589_nm_per_μm": 0, "efficiency_of_an_ideal_solar_cell_0.5_μm_thick_by_direct_absorption_percent": 16.9}, "ground_state": {"method": "r²SCAN", "program": "dft", "energy_above_hull_meV_per_atom": 12, "magnetic_order": "none"}, "notes_on_the_results": {"notes": ["Every transition is moved up by 0.78 eV, which makes the least direct gap 2.20 eV, as in HSE06. The band gap in HSE06 is 2.16 eV, and without phonons nothing is absorbed between the two.", "The transition across r²SCAN's least direct gap, at Γ, is weak: its Kane energy 2|p|²/m is 0.19 eV, as a mean over polarisations. The first transition at that point whose mean Kane energy is 1 eV or more lies 0.69 eV higher.", "Some polarisation reaches 1 per μm at 2.21 eV, and at 2.47 eV all of them do, a spread of 0.27 eV. The first polarisation lies at 14° from a and the last at 20° from b, 72° apart.", "Up to 9 eV, the mean ε₂, smoothed by 0.1 eV, has peaks of 8.0 at 3.9 eV and 7.9 at 6.7 eV.", "The mean index rises by 0.5432 from 656 to 486 nm, for an Abbe number of 3.8, which doesn't count, since the crystal absorbs at or near those wavelengths.", "Sunlight (AM1.5G) offers 11.3 mA/cm² above the band gap of 2.16 eV, of which a film 500 nm thick on a mirror, with no reflection at its front, absorbs 9.9. With only the radiative loss of a perfect absorber with that gap, a film's efficiency would be 16.9%."]}, "run_times": {"this_property": ["HSE06 single point with band energies (28 atoms, 24 k-points, bands at 6 k-points): 43 s on 32 vCPUs (AMD EPYC).", "r²SCAN single point with independent-particle optics (28 atoms, 32 k-points, 270 bands, k·p interpolation between the k-points): 83 s on 16 vCPUs (AMD EPYC).", "r²SCAN single point with independent-particle optics (28 atoms, 32 k-points, 1 k-point for the optics, 40 empty bands): 33 s on 16 vCPUs (AMD EPYC).", "Together these used 54 vCPU-minutes."]}}